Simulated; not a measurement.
{"material": "amorphous Nd₀.₇Dy₀.₃O₁.₅ on InAs", "family": "amorphous insulators on silicon, germanium and other cubic channels", "design": {"channel": "InAs", "host": "Nd", "guest": "Dy", "share": 0.3, "nitrogen": 0}, "what": "one periodic stack of amorphous Nd₀.₇Dy₀.₃O₁.₅ and InAs(001), with two interfaces", "formula": "Dy17In48Nd39As40O96", "method": "A stack is periodic, with two abrupt interfaces on InAs(001), and has no native oxide, interlayer, hydrogen or fixed charge. Both of the channel's faces end in In. The insulator has just enough extra anions to take the electrons of the faces' cut bonds. The insulator was melted and quenched between the faces by the learned potential PET-MAD, with every mass set to 25 u, under restraints that keep the channel whole, its back bonds free of anions, the anions apart and the film unpolarised. Then r²SCAN relaxed it for up to about eight steps at one k-point, with the channel's inner planes held, and lined up the two sides by the potentials at their atoms. The insulator's edges are medians over 6 cells of the glass alone, which PET-MAD quenched and r²SCAN relaxed. They are from PBE0 with 1/ε∞ of exact exchange, in one snapshot of PET-MAD's zero-point and 300 K vibrations. The channel's edges are HSE06's at r²SCAN's lattice, with the valence edge raised as spin–orbit coupling raises r²SCAN's. The code is our DFT code, but for the channel's lattice and spin–orbit shift and the glass's ε∞, which are VASP's.", "check_against_measurements": {"summary": "This method failed its check, against internal photoemission from one group on 12 channels and photoemission from seven groups on silicon. Between channels, a change in the insulator's conduction edge over the channel's valence edge was 0.68 eV off (root mean square), where 0.5 was allowed and predicting no change gives 0.70. A change of insulator was 0.69 eV off for electrons, against 0.64, and 0.87 for holes, against 0.92. Without silica, both were about twice as far off as predicting no change. Against internal photoemission, the conduction edges of insulators other than silica lay 0.5 eV too low on silicon, on average, and 0.5 eV too high on germanium. Barriers for holes were 0.7 eV too high on average, and Al₂O₃'s and HfO₂'s on silicon 0.9 to 2.3 eV too high. Nine of the alloy channels weren't compared, SiGe among them. The channel's gap, which the barrier for electrons subtracts, is unchecked, as are the density, the permittivity and the bonds.", "properties": {}}, "known_limit": "Where our DFT code holds a lanthanide's 4f shell in the core, it uses pslibrary's PAW files with an added f projector. That projector was set by agreement with VASP, so a repeat in VASP isn't wholly independent.", "caveats": ["The potential feels no long-range field, and it sets where the ions near the interface end up, and so the interface's dipole. Melting eight pairs again in r²SCAN moved their mean barriers by up to 0.7 eV, and the standard errors leave that out.", "A stack has a gap if r²SCAN gives it over 0.3 eV at its one k-point. The others are averaged in, and the mean is unsound if they are the majority.", "The learned potential treated Dy as Y. DFT has Dy with its 4f shell in the core, so the edges leave out any 4f levels.", "The learned potential treated Nd as La. DFT has Nd with its 4f shell in the core, so the edges leave out any 4f levels.", "By our own rule, a cell is partly crystallised if its cations' strongest Bragg peak is over half a perfect crystal's. Glassy ones have 0.15 to 0.4 of it, and some lie between.", "The hybrid's gaps of these glasses can miss those of real films by about 2 eV either way. Silica's is 9.9 eV against a measured 8.9 (Afanas'ev and Stesmans, 2000)."], "this_stack": {"electron_barrier_ev": 2.909, "hole_barrier_ev": 1.879, "r2scan_gap_at_one_k_point_ev": 1.274}, "mean_of_all_stacks": {"electron_barrier_ev": 3.007, "hole_barrier_ev": 1.781, "percent_with_a_gap": 100.0}, "partly_crystallised": false, "strongest_bragg_peak_of_the_cations": 0.438, "mean_atom_of_the_channel_faces": {"bonds_to_insulator_anions": 2.25, "bonds_to_insulator_cations": 0.062, "bonds_along_the_face": 0.0, "share_with_under_four_bonds": 0.0}, "largest_force_left_ev_angstrom": 0.114, "quench_ps": 13.8, "structure_from_learned_potential": {"lattice_angstrom": [[12.219, 0.0, 0.0], [0.0, 12.219, 0.0], [0.0, 0.0, 34.092]], "sites_fractional": [["In", 0.9798, 0.0609, 0.4652], ["In", 0.2426, 0.2511, 0.4414], ["In", 0.022, 0.5311, 0.4472], ["In", 0.2319, 0.77, 0.4383], ["In", 0.5293, 0.9947, 0.4509], ["In", 0.7118, 0.2505, 0.4538], ["In", 0.5083, 0.523, 0.4505], ["In", 0.735, 0.714, 0.4474], ["As", 0.119, 0.3822, 0.4014], ["As", 0.3799, 0.1132, 0.4071], ["As", 0.1008, 0.9038, 0.4037], ["As", 0.3695, 0.6308, 0.4056], ["As", 0.6113, 0.3811, 0.4041], ["As", 0.8572, 0.1373, 0.4089], ["As", 0.6314, 0.8631, 0.4037], ["As", 0.8765, 0.6195, 0.4013], ["In", 0.9937, 0.2472, 0.3591], ["In", 0.2471, 0.9981, 0.3586], ["In", 0.0037, 0.7564, 0.3586], ["In", 0.2519, 0.5016, 0.3575], ["In", 0.4959, 0.2462, 0.3591], ["In", 0.752, 0.9994, 0.3593], ["In", 0.4977, 0.749, 0.3578], ["In", 0.7466, 0.4936, 0.358], ["As", 0.125, 0.125, 0.3136], ["As", 0.375, 0.375, 0.3136], ["As", 0.125, 0.625, 0.3136], ["As", 0.375, 0.875, 0.3136], ["As", 0.625, 0.125, 0.3136], ["As", 0.875, 0.375, 0.3136], ["As", 0.625, 0.625, 0.3136], ["As", 0.875, 0.875, 0.3136], ["In", 0.0, 0.0, 0.2688], ["In", 0.25, 0.25, 0.2688], ["In", 0.0, 0.5, 0.2688], ["In", 0.25, 0.75, 0.2688], ["In", 0.5, 0.0, 0.2688], ["In", 0.75, 0.25, 0.2688], ["In", 0.5, 0.5, 0.2688], ["In", 0.75, 0.75, 0.2688], ["As", 0.125, 0.375, 0.224], ["As", 0.375, 0.125, 0.224], ["As", 0.125, 0.875, 0.224], ["As", 0.375, 0.625, 0.224], ["As", 0.625, 0.375, 0.224], ["As", 0.875, 0.125, 0.224], ["As", 0.625, 0.875, 0.224], ["As", 0.875, 0.625, 0.224], ["In", 0.0, 0.25, 0.1792], ["In", 0.25, 0.0, 0.1792], ["In", 0.0, 0.75, 0.1792], ["In", 0.25, 0.5, 0.1792], ["In", 0.5, 0.25, 0.1792], ["In", 0.75, 0.0, 0.1792], ["In", 0.5, 0.75, 0.1792], ["In", 0.75, 0.5, 0.1792], ["As", 0.125, 0.125, 0.1344], ["As", 0.375, 0.375, 0.1344], ["As", 0.125, 0.625, 0.1344], ["As", 0.375, 0.875, 0.1344], ["As", 0.625, 0.125, 0.1344], ["As", 0.875, 0.375, 0.1344], ["As", 0.625, 0.625, 0.1344], ["As", 0.875, 0.875, 0.1344], ["In", 0.0135, 0.9883, 0.0922], ["In", 0.2574, 0.2446, 0.0874], ["In", 0.0058, 0.4941, 0.0886], ["In", 0.255, 0.7463, 0.0899], ["In", 0.5066, 0.9938, 0.0887], ["In", 0.75, 0.2542, 0.0895], ["In", 0.5082, 0.4967, 0.0893], ["In", 0.7554, 0.7425, 0.0908], ["As", 0.1431, 0.3831, 0.0384], ["As", 0.3926, 0.1229, 0.0412], ["As", 0.1527, 0.8858, 0.045], ["As", 0.3948, 0.6307, 0.0426], ["As", 0.652, 0.3999, 0.0404], ["As", 0.8863, 0.121, 0.0514], ["As", 0.6284, 0.8576, 0.0447], ["As", 0.8819, 0.6231, 0.0436], ["In", 0.031, 0.2221, 0.0075], ["In", 0.2899, 0.9896, 0.9888], ["In", 0.016, 0.7588, 0.0089], ["In", 0.3155, 0.4848, 0.9962], ["In", 0.5229, 0.2659, 0.0056], ["In", 0.7864, 0.9672, 0.0128], ["In", 0.5181, 0.7398, 0.9885], ["In", 0.7576, 0.5432, 0.9858], ["O", 0.294, 0.6051, 0.8217], ["O", 0.5685, 0.8201, 0.5868], ["O", 0.4294, 0.8996, 0.8425], ["O", 0.9678, 0.1845, 0.6837], ["O", 0.3526, 0.3839, 0.7493], ["O", 0.426, 0.3533, 0.6656], ["O", 0.7562, 0.3003, 0.8795], ["O", 0.3765, 0.2916, 0.8819], ["O", 0.9893, 0.1882, 0.8211], ["O", 0.9054, 0.8361, 0.5678], ["Nd", 0.9857, 0.226, 0.7525], ["Nd", 0.0546, 0.4924, 0.9427], ["O", 0.0277, 0.4878, 0.5055], ["Nd", 0.0515, 0.786, 0.7536], ["Nd", 0.2862, 0.2464, 0.6994], ["Nd", 0.7865, 0.1559, 0.9244], ["O", 0.6024, 0.1337, 0.4765], ["O", 0.8263, 0.7802, 0.4922], ["Nd", 0.5281, 0.6601, 0.6248], ["Dy", 0.0715, 0.0264, 0.6861], ["Dy", 0.1379, 0.2285, 0.8531], ["O", 0.112, 0.0632, 0.8847], ["O", 0.7189, 0.6969, 0.6509], ["O", 0.1761, 0.8938, 0.7115], ["O", 0.8088, 0.4231, 0.808], ["O", 0.2281, 0.3657, 0.8237], ["O", 0.8931, 0.8332, 0.7861], ["O", 0.9235, 0.7956, 0.8689], ["Nd", 0.5224, 0.0027, 0.7373], ["O", 0.1307, 0.8689, 0.8174], ["O", 0.1249, 0.1683, 0.5681], ["Dy", 0.899, 0.5405, 0.7685], ["Nd", 0.7254, 0.8533, 0.5459], ["O", 0.6588, 0.8387, 0.8825], ["Nd", 0.3998, 0.2405, 0.8023], ["Dy", 0.2593, 0.7285, 0.945], ["O", 0.4678, 0.453, 0.5043], ["O", 0.2638, 0.1161, 0.8255], ["O", 0.4212, 0.88, 0.9746], ["Nd", 0.8927, 0.7841, 0.6515], ["O", 0.7801, 0.0251, 0.82], ["O", 0.134, 0.1423, 0.4708], ["O", 0.7869, 0.5395, 0.577], ["O", 0.2279, 0.9451, 0.5632], ["O", 0.5727, 0.2601, 0.5544], ["O", 0.148, 0.3359, 0.9077], ["Dy", 0.228, 0.007, 0.5013], ["Nd", 0.7441, 0.48, 0.6422], ["O", 0.9311, 0.6627, 0.7132], ["O", 0.1966, 0.1301, 0.6492], ["Nd", 0.068, 0.2927, 0.5198], ["O", 0.6675, 0.6713, 0.9583], ["O", 0.9452, 0.1903, 0.9566], ["Nd", 0.9762, 0.5318, 0.5769], ["O", 0.3623, 0.1169, 0.5227], ["Nd", 0.2268, 0.0079, 0.7698], ["O", 0.3754, 0.8769, 0.7579], ["O", 0.0849, 0.6743, 0.9628], ["O", 0.1818, 0.3883, 0.6611], ["O", 0.116, 0.6697, 0.4684], ["Nd", 0.224, 0.5636, 0.5208], ["Dy", 0.5175, 0.9355, 0.6354], ["O", 0.5552, 0.6863, 0.8299], ["O", 0.1983, 0.9027, 0.9459], ["O", 0.72, 0.2844, 0.6308], ["Nd", 0.7585, 0.7605, 0.8236], ["O", 0.2504, 0.5321, 0.942], ["O", 0.1685, 0.4559, 0.571], ["O", 0.3036, 0.8493, 0.4866], ["O", 0.8541, 0.9427, 0.689], ["O", 0.5942, 0.201, 0.9551], ["O", 0.3518, 0.6537, 0.5659], ["O", 0.6568, 0.8772, 0.7686], ["O", 0.5878, 0.0771, 0.6704], ["Nd", 0.3128, 0.4541, 0.6176], ["O", 0.6024, 0.102, 0.8823], ["Nd", 0.6191, 0.5097, 0.8129], ["Dy", 0.4509, 0.4928, 0.7096], ["Dy", 0.3995, 0.2977, 0.5266], ["O", 0.106, 0.6907, 0.5515], ["O", 0.3795, 0.5956, 0.663], ["Dy", 0.8472, 0.4616, 0.8744], ["O", 0.051, 0.9414, 0.5029], ["O", 0.4388, 0.684, 0.9365], ["O", 0.6185, 0.5287, 0.6948], ["Nd", 0.5339, 0.2472, 0.6241], ["Nd", 0.3329, 0.7683, 0.7026], ["O", 0.3536, 0.0692, 0.931], ["O", 0.3763, 0.1244, 0.7438], ["Nd", 0.6459, 0.7114, 0.7213], ["O", 0.9268, 0.1396, 0.5175], ["Nd", 0.9991, 0.0116, 0.5722], ["O", 0.7529, 0.3379, 0.5034], ["O", 0.4065, 0.3573, 0.9727], ["O", 0.7961, 0.1564, 0.7444], ["O", 0.003, 0.0078, 0.7537], ["Nd", 0.0397, 0.2734, 0.6279], ["O", 0.634, 0.6094, 0.4796], ["O", 0.4626, 0.6498, 0.7464], ["O", 0.9136, 0.8783, 0.9819], ["O", 0.7369, 0.6259, 0.7746], ["O", 0.0219, 0.4278, 0.7432], ["Nd", 0.2686, 0.9491, 0.8762], ["Nd", 0.2787, 0.2386, 0.9414], ["Dy", 0.5961, 0.9767, 0.8375], ["O", 0.3604, 0.8373, 0.6291], ["O", 0.044, 0.6673, 0.6329], ["Nd", 0.399, 0.8263, 0.5475], ["Dy", 0.074, 0.7043, 0.8542], ["Nd", 0.648, 0.4728, 0.5356], ["O", 0.2514, 0.3451, 0.4934], ["O", 0.0336, 0.6255, 0.7968], ["Dy", 0.5496, 0.0828, 0.538], ["O", 0.9499, 0.3372, 0.5699], ["O", 0.9388, 0.4507, 0.6421], ["Dy", 0.4067, 0.7448, 0.8046], ["Dy", 0.9985, 0.7749, 0.5102], ["O", 0.71, 0.0337, 0.5607], ["O", 0.1899, 0.6462, 0.7263], ["O", 0.7181, 0.9881, 0.957], ["O", 0.8871, 0.005, 0.9024], ["O", 0.4611, 0.0672, 0.597], ["Nd", 0.7938, 0.2218, 0.5597], ["Nd", 0.73, 0.2152, 0.8108], ["O", 0.8999, 0.1289, 0.6097], ["Nd", 0.2012, 0.5012, 0.7765], ["O", 0.0151, 0.5416, 0.8804], ["O", 0.0493, 0.9146, 0.6328], ["O", 0.732, 0.5904, 0.8652], ["Nd", 0.175, 0.7882, 0.6077], ["O", 0.5233, 0.8352, 0.6891], ["O", 0.1617, 0.1267, 0.9827], ["O", 0.224, 0.7512, 0.8857], ["Nd", 0.5349, 0.0152, 0.9397], ["O", 0.8526, 0.4779, 0.9416], ["Dy", 0.5735, 0.6611, 0.8956], ["Nd", 0.0406, 0.0139, 0.9457], ["Nd", 0.3099, 0.4774, 0.876], ["Nd", 0.8109, 0.8331, 0.9233], ["Nd", 0.7897, 0.1283, 0.6688], ["Nd", 0.0651, 0.538, 0.6843], ["Nd", 0.9677, 0.9875, 0.8381], ["Dy", 0.2808, 0.1097, 0.5919], ["O", 0.5697, 0.3245, 0.8213], ["O", 0.5092, 0.4955, 0.878], ["O", 0.1526, 0.1574, 0.7335], ["O", 0.3548, 0.2848, 0.5878], ["O", 0.5399, 0.9185, 0.5079], ["O", 0.5651, 0.4911, 0.6016], ["Dy", 0.8222, 0.9729, 0.7548], ["O", 0.5629, 0.1062, 0.7939], ["Nd", 0.5567, 0.3107, 0.8947]]}, "structure_after_r2scan": {"lattice_angstrom": [[12.219, 0.0, 0.0], [0.0, 12.219, 0.0], [0.0, 0.0, 34.092]], "sites_fractional": [["In", 0.966, 0.0646, 0.4693], ["In", 0.2296, 0.2514, 0.445], ["In", 0.0125, 0.5291, 0.4502], ["In", 0.2227, 0.7685, 0.4419], ["In", 0.5168, 0.9901, 0.4534], ["In", 0.7011, 0.2481, 0.4566], ["In", 0.4981, 0.518, 0.4522], ["In", 0.722, 0.7102, 0.4496], ["As", 0.114, 0.3845, 0.4024], ["As", 0.3715, 0.1156, 0.4094], ["As", 0.0963, 0.9019, 0.4045], ["As", 0.3635, 0.6318, 0.4071], ["As", 0.6066, 0.38, 0.4051], ["As", 0.8511, 0.1384, 0.4103], ["As", 0.6244, 0.8628, 0.4053], ["As", 0.8697, 0.6212, 0.4033], ["In", 0.992, 0.2461, 0.3604], ["In", 0.2447, 0.9962, 0.3601], ["In", 0.0014, 0.7541, 0.3598], ["In", 0.2502, 0.5004, 0.3586], ["In", 0.4924, 0.2435, 0.3605], ["In", 0.7492, 0.997, 0.3609], ["In", 0.4948, 0.7471, 0.3589], ["In", 0.7448, 0.4922, 0.3594], ["As", 0.125, 0.125, 0.3136], ["As", 0.375, 0.375, 0.3136], ["As", 0.125, 0.625, 0.3136], ["As", 0.375, 0.875, 0.3136], ["As", 0.625, 0.125, 0.3136], ["As", 0.875, 0.375, 0.3136], ["As", 0.625, 0.625, 0.3136], ["As", 0.875, 0.875, 0.3136], ["In", 0.0, 0.0, 0.2688], ["In", 0.25, 0.25, 0.2688], ["In", 0.0, 0.5, 0.2688], ["In", 0.25, 0.75, 0.2688], ["In", 0.5, 0.0, 0.2688], ["In", 0.75, 0.25, 0.2688], ["In", 0.5, 0.5, 0.2688], ["In", 0.75, 0.75, 0.2688], ["As", 0.125, 0.375, 0.224], ["As", 0.375, 0.125, 0.224], ["As", 0.125, 0.875, 0.224], ["As", 0.375, 0.625, 0.224], ["As", 0.625, 0.375, 0.224], ["As", 0.875, 0.125, 0.224], ["As", 0.625, 0.875, 0.224], ["As", 0.875, 0.625, 0.224], ["In", 0.0, 0.25, 0.1792], ["In", 0.25, 0.0, 0.1792], ["In", 0.0, 0.75, 0.1792], ["In", 0.25, 0.5, 0.1792], ["In", 0.5, 0.25, 0.1792], ["In", 0.75, 0.0, 0.1792], ["In", 0.5, 0.75, 0.1792], ["In", 0.75, 0.5, 0.1792], ["As", 0.125, 0.125, 0.1344], ["As", 0.375, 0.375, 0.1344], ["As", 0.125, 0.625, 0.1344], ["As", 0.375, 0.875, 0.1344], ["As", 0.625, 0.125, 0.1344], ["As", 0.875, 0.375, 0.1344], ["As", 0.625, 0.625, 0.1344], ["As", 0.875, 0.875, 0.1344], ["In", 0.0118, 0.9897, 0.0906], ["In", 0.2563, 0.245, 0.0861], ["In", 0.0046, 0.495, 0.0869], ["In", 0.2545, 0.7461, 0.088], ["In", 0.505, 0.995, 0.0871], ["In", 0.7495, 0.2539, 0.088], ["In", 0.5076, 0.4965, 0.0868], ["In", 0.7549, 0.7433, 0.0904], ["As", 0.1364, 0.3796, 0.0369], ["As", 0.3853, 0.1201, 0.0402], ["As", 0.1498, 0.8857, 0.0434], ["As", 0.3905, 0.6288, 0.0399], ["As", 0.6496, 0.3959, 0.0375], ["As", 0.8827, 0.1184, 0.0491], ["As", 0.6279, 0.8564, 0.0447], ["As", 0.8789, 0.6253, 0.0428], ["In", 0.027, 0.217, 0.0035], ["In", 0.2877, 0.9872, 0.9844], ["In", 0.013, 0.7589, 0.0058], ["In", 0.3033, 0.4818, 0.9937], ["In", 0.5161, 0.2606, 0.0025], ["In", 0.7823, 0.9653, 0.009], ["In", 0.5144, 0.7479, 0.987], ["In", 0.7586, 0.549, 0.9831], ["O", 0.2927, 0.5938, 0.821], ["O", 0.5552, 0.8126, 0.5883], ["O", 0.4207, 0.893, 0.8428], ["O", 0.9555, 0.183, 0.6852], ["O", 0.3334, 0.3801, 0.7483], ["O", 0.4133, 0.3462, 0.6665], ["O", 0.7477, 0.2969, 0.8783], ["O", 0.3694, 0.2825, 0.8789], ["O", 0.984, 0.1796, 0.8193], ["O", 0.887, 0.8407, 0.5679], ["Nd", 0.9737, 0.2249, 0.7524], ["Nd", 0.0516, 0.4849, 0.9374], ["O", 0.0154, 0.4801, 0.5076], ["Nd", 0.0436, 0.7827, 0.7538], ["Nd", 0.2688, 0.2454, 0.7005], ["Nd", 0.7779, 0.1488, 0.9206], ["O", 0.5923, 0.1295, 0.4773], ["O", 0.804, 0.7817, 0.495], ["Nd", 0.5239, 0.6547, 0.6292], ["Dy", 0.0553, 0.0219, 0.6868], ["Dy", 0.132, 0.2196, 0.8512], ["O", 0.1006, 0.0529, 0.881], ["O", 0.7129, 0.698, 0.6533], ["O", 0.1618, 0.8869, 0.7118], ["O", 0.8013, 0.4222, 0.8079], ["O", 0.2212, 0.357, 0.8223], ["O", 0.8816, 0.8277, 0.7848], ["O", 0.9078, 0.7903, 0.8668], ["Nd", 0.5061, 0.998, 0.7358], ["O", 0.1212, 0.8676, 0.8152], ["O", 0.1126, 0.1613, 0.5706], ["Dy", 0.8912, 0.54, 0.768], ["Nd", 0.7062, 0.8584, 0.5476], ["O", 0.649, 0.8375, 0.8799], ["Nd", 0.3873, 0.2371, 0.7995], ["Dy", 0.2478, 0.7193, 0.9406], ["O", 0.4561, 0.4494, 0.5055], ["O", 0.2578, 0.1082, 0.8243], ["O", 0.4393, 0.9005, 0.9767], ["Nd", 0.885, 0.7775, 0.6545], ["O", 0.7717, 0.0213, 0.8174], ["O", 0.12, 0.1452, 0.4743], ["O", 0.7772, 0.5256, 0.5776], ["O", 0.2221, 0.9396, 0.5644], ["O", 0.5611, 0.2599, 0.5572], ["O", 0.1416, 0.3271, 0.907], ["Dy", 0.2145, 0.0067, 0.5043], ["Nd", 0.7311, 0.4725, 0.6402], ["O", 0.926, 0.6639, 0.714], ["O", 0.1824, 0.13, 0.6514], ["Nd", 0.0574, 0.2893, 0.5245], ["O", 0.6669, 0.676, 0.9554], ["O", 0.9353, 0.1786, 0.9545], ["Nd", 0.9658, 0.5247, 0.5805], ["O", 0.3505, 0.1179, 0.5235], ["Nd", 0.216, 0.006, 0.7682], ["O", 0.3633, 0.8751, 0.757], ["O", 0.0819, 0.6621, 0.9628], ["O", 0.1679, 0.3866, 0.6627], ["O", 0.1064, 0.6675, 0.4714], ["Nd", 0.2007, 0.5627, 0.5239], ["Dy", 0.5045, 0.929, 0.6361], ["O", 0.547, 0.6817, 0.8288], ["O", 0.1931, 0.8949, 0.9445], ["O", 0.7036, 0.281, 0.6326], ["Nd", 0.7458, 0.756, 0.8219], ["O", 0.2475, 0.5265, 0.9374], ["O", 0.1545, 0.449, 0.5739], ["O", 0.2966, 0.8548, 0.4879], ["O", 0.8476, 0.9444, 0.6879], ["O", 0.5778, 0.1964, 0.9498], ["O", 0.3169, 0.6632, 0.565], ["O", 0.6415, 0.8735, 0.77], ["O", 0.576, 0.0715, 0.6719], ["Nd", 0.298, 0.4466, 0.62], ["O", 0.6031, 0.104, 0.8752], ["Nd", 0.6165, 0.5055, 0.8143], ["Dy", 0.4336, 0.4917, 0.7085], ["Dy", 0.3844, 0.2973, 0.5297], ["O", 0.0766, 0.6829, 0.554], ["O", 0.3649, 0.5924, 0.6617], ["Dy", 0.8391, 0.4562, 0.8731], ["O", 0.0357, 0.9417, 0.506], ["O", 0.4319, 0.6952, 0.936], ["O", 0.5957, 0.5359, 0.6882], ["Nd", 0.5191, 0.2373, 0.6262], ["Nd", 0.3196, 0.7664, 0.7021], ["O", 0.3439, 0.0605, 0.926], ["O", 0.3627, 0.1217, 0.7419], ["Nd", 0.6296, 0.7063, 0.722], ["O", 0.9147, 0.1433, 0.5208], ["Nd", 0.9806, 0.0111, 0.5748], ["O", 0.7382, 0.3323, 0.5066], ["O", 0.3913, 0.349, 0.9731], ["O", 0.7865, 0.1561, 0.7447], ["O", 0.9917, 0.001, 0.7542], ["Nd", 0.0269, 0.2698, 0.6303], ["O", 0.6251, 0.6012, 0.4813], ["O", 0.453, 0.6472, 0.7455], ["O", 0.911, 0.8781, 0.9775], ["O", 0.725, 0.6209, 0.7732], ["O", 0.0123, 0.4238, 0.7439], ["Nd", 0.2564, 0.9414, 0.873], ["Nd", 0.2782, 0.2328, 0.9377], ["Dy", 0.5853, 0.9699, 0.8325], ["O", 0.344, 0.837, 0.6311], ["O", 0.0339, 0.6621, 0.6348], ["Nd", 0.3855, 0.8282, 0.5505], ["Dy", 0.0588, 0.7018, 0.8524], ["Nd", 0.6349, 0.4679, 0.5365], ["O", 0.236, 0.3453, 0.4969], ["O", 0.0281, 0.6224, 0.7955], ["Dy", 0.5378, 0.0853, 0.5391], ["O", 0.9385, 0.3332, 0.5736], ["O", 0.9244, 0.4477, 0.6449], ["Dy", 0.3977, 0.7382, 0.8034], ["Dy", 0.9755, 0.7764, 0.5138], ["O", 0.6981, 0.0379, 0.562], ["O", 0.1844, 0.6374, 0.7262], ["O", 0.7072, 0.9886, 0.9547], ["O", 0.8782, 0.0024, 0.8995], ["O", 0.4489, 0.0636, 0.5983], ["Nd", 0.7817, 0.223, 0.5635], ["Nd", 0.7136, 0.2052, 0.8094], ["O", 0.8858, 0.1273, 0.6125], ["Nd", 0.1908, 0.4965, 0.777], ["O", 0.0073, 0.5371, 0.8775], ["O", 0.0395, 0.9121, 0.6318], ["O", 0.7245, 0.5865, 0.8644], ["Nd", 0.1604, 0.7816, 0.607], ["O", 0.5101, 0.8297, 0.6896], ["O", 0.1565, 0.1243, 0.978], ["O", 0.2101, 0.7489, 0.8823], ["Nd", 0.5284, 0.0145, 0.9312], ["O", 0.8543, 0.4767, 0.9408], ["Dy", 0.565, 0.6601, 0.8941], ["Nd", 0.0337, 0.012, 0.941], ["Nd", 0.3066, 0.4656, 0.8728], ["Nd", 0.7997, 0.8374, 0.9197], ["Nd", 0.7786, 0.1273, 0.6705], ["Nd", 0.0542, 0.5358, 0.6853], ["Nd", 0.9586, 0.9836, 0.8348], ["Dy", 0.2665, 0.1046, 0.5952], ["O", 0.5571, 0.3219, 0.8184], ["O", 0.5033, 0.4905, 0.8781], ["O", 0.1376, 0.1543, 0.7347], ["O", 0.3416, 0.2794, 0.5907], ["O", 0.5312, 0.917, 0.5104], ["O", 0.5554, 0.4949, 0.6001], ["Dy", 0.8116, 0.9686, 0.754], ["O", 0.5513, 0.1023, 0.7906], ["Nd", 0.5503, 0.3033, 0.8896]]}, "definitions": "The barrier for holes is the channel's valence edge less the insulator's, and that for electrons is the insulator's conduction edge less the channel's. By our own rule, the glass's valence edge passes over one filled level for every 20 anions, which in oxides usually puts it 0.2 to 0.7 eV under the highest, and with nitrogen can put it further. Its conduction edge passes over up to as many empty levels that are spread over fewer than ten atoms.", "run_times": ["r²SCAN and HSE06 on the channel's crystal in our DFT code (8 atoms): 52 s on 16 vCPUs (AMD EPYC).", "melt, quench and vibrations of the glass with PET-MAD, 6 runs (100 atoms): 1,893 to 3,154 s each on 4 vCPUs (AMD EPYC).", "r²SCAN relaxation of the glass in our DFT code, 6 runs (100 atoms): 210 to 644 s each on 16 vCPUs (Intel Xeon).", "levels of the glass in our DFT code, once with HSE06 and twice with dielectric-dependent PBE0, 6 runs (100 atoms): 318 to 732 s each on 16 vCPUs (Intel Xeon).", "melt and quench of the insulator on the channel with PET-MAD, 10 runs (240 atoms): 828 to 2,774 s each on 16 vCPUs (AMD EPYC, Intel Xeon).", "r²SCAN relaxation of the stack in our DFT code, 10 runs (240 atoms): 406 to 1,346 s each on 16 vCPUs (AMD EPYC, Intel Xeon)."]}